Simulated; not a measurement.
{"formula": "LaY3O6", "space_group": "Ia-3", "property": "large polarons", "method": {"name": "r²SCAN, by Fröhlich's model and Feynman's solution of it, from the band masses, the Born charges and the vibrations at Γ", "program": "dft", "known_error": "In our tests on six simple semiconductors and halides, the electrons' coupling lay within 20% of the value that follows from measurements in five (listed by Devreese, arXiv:cond-mat/0004497) and was half of it in CuCl (whose measured phonon we took from memory), and holes, edges of d or f bands and compounds of Pb, Bi or Po weren't tested."}, "notes": ["Masses are in electron masses, at the polar phonons' energy from each band edge, and α is the Fröhlich coupling. The model leaves out short-range forces, which can trap a carrier whatever its α.", "Here k is in the reciprocal vectors of the cell that is given.", "The remaining notes are on the crystal's structure and ground state.", "The gap in r²SCAN is typically 20 to 30% too narrow, by our tests."], "values": {"electron_frohlich_coupling": 2.11, "electron_polaron_binding_meV": 145, "electron_polaron_mass_m_e": 0.87, "hole_frohlich_coupling": null, "hole_polaron_binding_meV": null, "hole_polaron_mass_m_e": null, "mean_longitudinal_polar_phonon_meV": 67}, "structure": {"cell": {"a": 10.801}, "sites": [["La", "8a", 0, 0, 0], ["Y", "24d", 0.2787, 0, 0.25], ["O", "48e", 0.1046, 0.1466, 0.6312]], "relaxed_in": "r²SCAN", "starting_structure": "an ordered model of a disordered alloy, made by putting other elements into a structure from the Materials Project or the Crystallography Open Database and relaxing it with the learned potential PET-OMat"}, "ground_state": {"method": "r²SCAN", "program": "dft", "energy_above_hull_meV_per_atom": 26, "magnetic_order": "none"}, "notes_on_the_results": {"notes": ["ε∞ is 3.83 and ε₀ is 14.9, and 1/ε∞ − 1/ε₀, as a mean over directions, is 0.194. The longitudinal polar modes that screen most lie at about 70 meV.", "Electrons, at Γ: the conductivity mass is 0.57, and α uses ⟨√m⟩² = 0.57. Summed over the polar modes, α is 2.11, and with a mean phonon of 67 meV the length √(ħ/2mω) is 10.0 Å. The polaron is bound by 145 meV, and its mass is 0.87. Another valley at H, 0.14 eV further from the gap, is left out.", "Holes, at a point near k = (0.67, 0, 0): the conductivity mass is 3.7, and α uses ⟨√m⟩² = 6.6. Summed over the polar modes, α is 7.23, and with a mean phonon of 67 meV the length √(ħ/2mω) is 2.9 Å. The polaron is bound by 565 meV, and its mass is 76. By direction and band, the masses run from about 1.7 to 16 or more, so one mass stands for them only roughly. The polaron's binding and mass are unsure, since so strongly coupled a carrier may well trap itself and hop, which a large polaron's model doesn't describe. None of these numbers for the holes counts as a value, since in some directions their band turns back short of the energy at which its mass is fitted, so that the fitted masses jump from one direction to the next.", "Each band within 0.12 eV of an edge is calculated out to 0.4 Å⁻¹ from it, and interpolated smoothly between the calculated directions. The conductivity mass is from the carriers' mean squared speed in those bands, by Boltzmann's weights. Their kT is set to two fifths of the phonons' energy, so that a parabolic band's current would be carried at that energy.", "For the coupling and the range of masses, a band is taken as a parabola in each direction, which understates α and the polaron's mass where it flattens further out. Where it doesn't reach the phonons' energy, the parabola is fitted where it comes nearest to that, and is rough. In the coupling, a split-off band counts by its Boltzmann factor at 300 K, or is left out if it's over 0.04 eV away and flat in some direction. A polaron's mass is the conductivity mass times the factor that Feynman's whole solution gives for the ellipsoid that best fits its band."]}, "run_times": {"this_property": ["r²SCAN DFPT Γ-point phonons, permittivity and Born charges with their ground state (40 atoms, 3×3×3 k-mesh, 3×3×3 k-mesh for the density and further k-points of its own for the field's response): 2.1 min on 16 vCPUs (AMD EPYC).", "r²SCAN single point with band energies, 4 runs (40 atoms, 3×3×3 k-mesh): from 11 s (bands at 12 k-points) to 38 s (bands at 99 k-points) on 16 vCPUs (AMD EPYC), summing to 86 s.", "r²SCAN single point with band energies, 2 runs (40 atoms, 3×3×3 k-mesh): 13 s (bands at 1 k-point) and 16 s (bands at 3 k-points) on 4 vCPUs (AMD EPYC).", "Together these used 59 vCPU-minutes."]}}